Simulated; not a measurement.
{"formula": "ScMn2CP", "space_group": "Cmcm", "property": "relaxed structure and formation energy", "method": {"name": "r²SCAN", "program": "dft", "known_error": "On magnetic metals in our tests, it missed measured formation enthalpies by 0.08 eV per atom and volumes by 2% on average. Its competing phases and elements may have used any of our builds. Put on one zero, their energies agreed within 0.13 meV per atom in nine of ten, but about one magnetic run in fifty ended in another state."}, "notes": ["A learned potential took the relaxation's first steps, and DFT finished it. No distortion of lower symmetry was looked for, except any that an order of spins or orbitals brings, so the crystal may be unstable against one.", "The hull is built from a list of measured and predicted phases of these elements, in the same method. Most of those were relaxed by a learned potential and then loosely by DFT, which in a few left the potential's cell as it was.", "In our tests the cohesive energies of 22 transition metals missed by 0.4 eV per atom on average, and a compound carries its elements' errors in proportion.", "The states at the Fermi level are averaged over about 0.1 eV.", "Our list of phases has no other structure of this formula, so none was compared.", "r²SCAN can give a metal moments that are too large, or that the real one lacks, and can choose the wrong order."], "values": {"formation_energy_eV_per_atom": -0.665, "energy_above_hull_meV_per_atom": 58, "cohesive_energy_eV_per_atom": 4.96, "band_gap_eV": 0.0, "states_at_fermi_level_per_eV_per_atom": 0.25, "unenhanced_sommerfeld_coefficient_mJ_per_K2_per_mol_of_atoms": 0.58, "density_g_per_cm3": 5.2, "volume_Å3_per_atom": 12.64, "magnetic_order": "antiferromagnetic", "kind_of_order_is_decided_in_this_method": true, "net_moment_μB_per_formula_unit": 0.0, "dimensions_of_bonding": 3, "is_polar": false, "nearest_neighbours_Å": {"Mn–C": 1.82, "Mn–P": 2.31, "Sc–C": 2.45}, "neighbours": {"Sc": "4 C at 2.45 Å, 3 P (1 at 2.92 and 2 at 3.01 Å), 8 Mn (4 at 3.04 and 4 at 3.07 Å) and 4 Sc (2 at 3.46 and 2 at 3.47 Å)", "Mn": "1 C at 1.82 Å, 3 P at 2.31 Å, 3 Mn (2 at 2.61 and 1 at 2.66 Å) and 4 Sc (2 at 3.04 and 2 at 3.07 Å) [MnCP₃ tetrahedron, angles 97 to 116°]", "C": "2 Mn at 1.82 Å (180° apart) and 4 Sc at 2.45 Å", "P": "6 Mn at 2.31 Å and 3 Sc (1 at 2.92 and 2 at 3.01 Å)"}, "lowest_mixture_of_other_formulas": [{"formula": "Mn2C", "space_group": "Pnnm", "share_of_atoms": 0.6, "formation_energy_eV_per_atom": -0.077, "structure_is_by_analogy": true}, {"formula": "ScP", "space_group": "Fm-3m", "share_of_atoms": 0.4, "formation_energy_eV_per_atom": -1.693, "structure_is_from": "the Materials Project"}], "energy_above_that_mixture_meV_per_atom": 58}, "structure": {"cell": {"a": 3.464, "b": 10.774, "c": 6.774}, "sites": [["Sc", "4c", 0, 0.4654, 0.25], ["Mn", "8f", 0, 0.1659, 0.0538], ["C", "4a", 0, 0, 0], ["P", "4c", 0, 0.7364, 0.25]], "relaxed_in": "r²SCAN", "before_relaxation": {"source": "a calculated one from the Alexandria database", "space_group": "Cmcm", "cell": {"a": 3.484, "b": 10.383, "c": 6.73}, "sites": [["Sc", "4c", 0, 0.4601, 0.25], ["Mn", "8f", 0, 0.1692, 0.0569], ["C", "4a", 0, 0, 0], ["P", "4c", 0, 0.7368, 0.25]]}}, "notes_on_the_results": {"notes": ["Through its 4 C and 3 P, Sc shares faces with 2 Sc, edges with 2 Sc and 10 Mn, and corners with 8 Sc and 6 Mn. Through its 1 C and 3 P, Mn shares edges with 5 Sc and 3 Mn, and corners with 3 Sc and 10 Mn (Mn–P/C–Mn 97 to 180°).", "The formation energy is relative to hcp Sc (ferromagnetic in r²SCAN, unlike the real metal; the moments lower that metal by about 40 meV per Sc atom), antiferromagnetic δ-Mn (lower in r²SCAN than its usual form), graphite and black P (measured enthalpies usually start from red P or else from white P, which lies higher).", "It has no gap, as the valence and conduction bands overlap, by at least 0.29 eV."]}, "run_times": {"relaxation_and_ground_state": ["The learned potential PET-OMat, first guess at the structure, which DFT may not use (10 atoms): 13 s on 4 vCPUs (AMD EPYC).", "r²SCAN single point, 13 runs (10 atoms): from 14 s (400 k-points, light settings) to 33 s (400 k-points, spin-polarised, light settings) on 4 vCPUs (AMD EPYC), summing to 5.1 min.", "r²SCAN single point, 24 runs (spin-polarised): from 10 s (10 atoms, 400 k-points, light settings) to 37 s (40 atoms, 96 k-points, light settings) on 16 vCPUs (AMD EPYC), summing to 7.6 min.", "r²SCAN relaxation, 7 runs (spin-polarised, 7 steps): from 17 s (10 atoms, 324 k-points) to 43 s (20 atoms, 160 k-points) on 16 vCPUs (AMD EPYC), summing to 2.9 min.", "r²SCAN single point with band energies, 4 runs (10 atoms, 750 k-points, spin-polarised): from 18 s (bands at 36 k-points) to 59 s (bands at 943 k-points) on 16 vCPUs (AMD EPYC), summing to 2.2 min.", "Together these used 3.7 vCPU-hours."]}}